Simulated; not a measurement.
{"title": "Si₂H₆(g) → Si₂H₅* + H*, at the two atoms of one dimer (bare Si and bare P) on Si(001)-2×1", "sort": "dissociative adsorption", "process": "epitaxy on Si from the vapour, or its doping, pretreatment or contamination", "equation": "Si₂H₆(g) → Si₂H₅* + H*", "surface": "Si(001)-2×1: rows of dimers, eight to a cell. It is clean. The site is the two atoms of one dimer (Si and P), which are bare. In the equation, * marks a group on the surface.", "molecules": ["disilane"], "series": [{"series": "dissociative adsorption, as the site's atoms change (reaction: Si₂H₆(g) → Si₂H₅* + H*; crystal: Si; face: (001)-2×1; cover of the other sites: none; site: the two atoms of one dimer)", "what_changes": "the site's atoms", "here": "at the two atoms of one dimer (bare Si and bare P)"}, {"series": "dissociative adsorption, as the reaction changes (crystal: Si; face: (001)-2×1; cover of the other sites: none; at the two atoms of one dimer (bare Si and bare P))", "what_changes": "the reaction", "here": "Si₂H₆(g) → Si₂H₅* + H*"}], "method": {"slab": "The slab has 7 atomic layers, and was built at the bulk's r²SCAN+rVV10 lattice constants. Its lowest two layers are held, as is the underside's ending of H. The top's reconstruction and cover were chosen, and weren't tested against others. For this record DFT relaxed all but the 64 held atoms of the slab's 144 (Si₁₁₁PH₃₂), in a periodic cell of 15.37 by 15.37 Å at 90° (2.36 nm²) that is 27.5 Å high.", "dft": "Plane-wave PAW DFT in our DFT code, with a cutoff of 510 eV (around which the plane waves fade out), the single k-point (0.25, 0.25), Gaussian smearing of 0.02 eV and a dipole correction. Each gas is one molecule in a box, at the same cutoff. Structures were converged on r²SCAN+rVV10's own forces, to 0.03 eV/Å unless a doubt says otherwise, by our optimiser, in which a learned potential only chooses the next point. Each energy is then a single point with a search for lower electronic states, magnetic ones included. The values in HSE06-D3(BJ), rev-vdW-DF2 and RPBE are such single points on r²SCAN+rVV10's structures, and not those methods' own minima or saddles. RPBE has no dispersion term, so can put a state that dispersion binds, as it does a large adsorbed molecule, far too high.", "search": "Paths were searched with the potential PET-MAD (PET-MAD-S 1.6, learned from r²SCAN without spin), with D3(BJ) added. From 2 choices of reacting atoms it relaxed 321 poses with the bonds half made, tried to climb from 43 of them to saddles, and drove the bonds from 30 other starts, and found 23 paths, repeats included. The choices were of these sorts: Si₂H₅ goes to the Si atom and H to the P atom; Si₂H₅ goes to the P atom and H to the Si atom. Some of those tries were on this slab with its other bare atoms of group IV capped by H, since the potential can let them catch the fragments. A saddle from there was only a first guess on the bare slab. 4 of the lowest paths were then tried in DFT. The record gives one that runs downhill from the gas if there is one, and otherwise the lowest, preferring those without side reactions. Each saddle has a negative curvature in DFT, and was followed down on both sides. A lower path, or another reaction altogether, may exist. Any barrier between the gas and the path's start wasn't searched for in DFT.", "zero_point_terms": "They are harmonic, from the vibrations of 14 atoms at and around the reacting bonds, with all the others held. Each is for r²SCAN+rVV10's own states, and needn't suit a method whose value is between others.", "warnings": "The optimiser's points go through the program's interface for dynamics, which can warn of a trajectory's energy whenever the search jumps to an unrelated structure. A real change of electronic state at a given structure shows against its single point, and is then listed as a doubt."}, "known_errors": ["This sort of step missed our check against measurements. Against 3 measured activation energies of hydrides' and HCl's sticking on Si(001) and Ge(001), with zero-point terms added and the lowest of our mechanisms for each, r²SCAN+rVV10 was off by 0.33 eV on average (98% of their mean size), and too low in each. On the same structures the error was 0.26 eV (77%) in HSE06-D3(BJ), 0.21 eV (62%) in rev-vdW-DF2, 0.19 eV (57%) in RPBE. An apparent activation energy of sticking is only a rough measure of the saddle's energy from the gas.", "In 94 random steps of this kind, a second search with two to four times the tries found a path more than 0.1 eV lower, or one with no barrier, in 6, where barriers averaged 1.0 eV. Six slower ones hadn't ended, and neither search can find a mechanism that wasn't among its routes.", "On our structures, mostly of non-metals, VASP's single points repeated 133 of r²SCAN+rVV10's barriers to 0.008 eV on average (1% of their mean size), and 159 reaction energies to 0.012 eV (1%). A finer k-mesh moved such values by under 0.01 eV on average (under 1%), and by 0.17 eV at most.", "Energies are electronic ones, extrapolated to no smearing, with no zero-point, thermal or entropy terms and no spin–orbit coupling. They hold for this slab and coverage, and the slab's size wasn't varied for this case."], "doubts": ["Some of these results are doubtful; see the notes after them."], "reacting_bonds": {"site_and_mechanism": "Si₂H₅ goes to the P atom and H to the Si atom", "bonds_to_form": ["Si146–P12", "H147–Si11"], "bonds_to_break": ["Si146–H147"]}, "outcome": "One saddle was found on the path.", "values": [{"quantity": "barrier", "definition": "The energy of the saddle less that of the adsorbed complex. The path itself starts 0.32 eV above the latter, and no barrier between those two was calculated.", "eV": {"r²SCAN+rVV10": 0.55, "HSE06-D3(BJ)": 0.6, "rev-vdW-DF2": 0.49, "RPBE": 0.45}, "agreement": "The slab's 3 methods with dispersion span 0.11 eV, or 20% of r²SCAN+rVV10's value.", "zero_point_term_to_add_eV": {"r²SCAN+rVV10": 0.0}}, {"quantity": "saddle's energy from the gas", "definition": "The energy of the saddle less that of the reactants apart. It's negative where the saddle lies below the gas's level.", "eV": {"r²SCAN+rVV10": -0.01, "HSE06-D3(BJ)": -0.14, "rev-vdW-DF2": -0.05, "RPBE": 0.57}, "agreement": "The slab's 3 methods with dispersion agree on the sign, and span 0.13 eV.", "zero_point_term_to_add_eV": {"r²SCAN+rVV10": 0.02}}, {"quantity": "reverse barrier", "definition": "The energy of the saddle less that of the path's end.", "eV": {"r²SCAN+rVV10": 1.61, "HSE06-D3(BJ)": 1.67, "rev-vdW-DF2": 1.5, "RPBE": 1.43}, "agreement": "The slab's 3 methods with dispersion span 0.17 eV, or 11% of r²SCAN+rVV10's value.", "zero_point_term_to_add_eV": {"r²SCAN+rVV10": -0.04}}, {"quantity": "largest rise", "definition": "Each method's own largest rise from one state to a later one, between the reactants and the products, among the states that it calculated. In r²SCAN+rVV10 it's from the adsorbed complex to the saddle.", "eV": {"r²SCAN+rVV10": 0.55, "HSE06-D3(BJ)": 0.6, "rev-vdW-DF2": 0.49, "RPBE": 0.57}, "agreement": "The slab's 3 methods with dispersion span 0.11 eV, or 20% of r²SCAN+rVV10's value.", "zero_point_term_to_add_eV": {"r²SCAN+rVV10": 0.0}}, {"quantity": "adsorption energy", "definition": "The energy of the adsorbed complex less that of the reactants apart. It's negative where the gas binds, before it reacts. Only places near the reacting sites were searched.", "eV": {"r²SCAN+rVV10": -0.56, "HSE06-D3(BJ)": -0.74, "rev-vdW-DF2": -0.54, "RPBE": 0.12}, "agreement": "The slab's 3 methods with dispersion agree on the sign, and span 0.20 eV, or 36% of r²SCAN+rVV10's value. RPBE, without dispersion, has the opposite sign to r²SCAN+rVV10.", "zero_point_term_to_add_eV": {"r²SCAN+rVV10": 0.02}}, {"quantity": "reaction energy", "definition": "The energy of the path's end less that of the reactants apart. It's negative where the step releases energy. The product is the minimum in which this path ends, and may not be the lowest.", "eV": {"r²SCAN+rVV10": -1.62, "HSE06-D3(BJ)": -1.82, "rev-vdW-DF2": -1.55, "RPBE": -0.86}, "agreement": "The slab's 3 methods with dispersion agree on the sign, and span 0.27 eV, or 17% of r²SCAN+rVV10's value. RPBE, without dispersion, has the same sign as r²SCAN+rVV10.", "zero_point_term_to_add_eV": {"r²SCAN+rVV10": 0.06}}, {"quantity": "reaction energy to the lowest product found", "definition": "The same equation's energy, to the lowest product of a separate search over sites and conformers, which a learned potential proposed and DFT relaxed. No path to that product was calculated. This case's series take this value. Its route or site, before it relaxed: Si₂H₅ goes to the P atom and H to the Si atom. In it Si11 is bonded to H147, P12, Si23 and Si27; P12 is bonded to Si146, Si24, Si28 and Si11; Si146 is bonded to H148, H149, P12 and Si145; H147 is bonded to Si11.", "eV": {"r²SCAN+rVV10": -1.72, "HSE06-D3(BJ)": -1.94, "rev-vdW-DF2": -1.65, "RPBE": -0.87}, "agreement": "The slab's 3 methods with dispersion agree on the sign, and span 0.29 eV, or 17% of r²SCAN+rVV10's value. RPBE, without dispersion, has the same sign as r²SCAN+rVV10."}], "rate_constants": {"about": "log₁₀ of rates in s⁻¹ over one saddle at one site, by harmonic transition-state theory. Each takes its method's energies, and r²SCAN+rVV10's quantum vibrations of the atoms that the zero-point terms cover, with those under 50 cm⁻¹ raised to that. The spread is that of the methods with dispersion. It isn't the whole error, since tunnelling, other paths, anharmonic motion and the other atoms' entropy are left out. None is given where a barrier is too low for the theory, or from a molecule that the method binds by under 3kT. They haven't been checked against measurements, and aren't rates of growth or etching.", "tables": [{"of": "From the gas over the saddle. It's for a free site and an ideal gas at 1 Torr, and holds while adsorbed molecules mostly desorb again. None is given where they would mostly fill the site.", "rates": [{"celsius": 400, "log10_per_second": {"r²SCAN+rVV10": 1.2, "HSE06-D3(BJ)": 2.2, "rev-vdW-DF2": 1.5, "RPBE": -3.1}, "spread_in_decades": 1.0}, {"celsius": 600, "log10_per_second": {"r²SCAN+rVV10": 1.4, "HSE06-D3(BJ)": 2.1, "rev-vdW-DF2": 1.6, "RPBE": -2.0}, "spread_in_decades": 0.7}, {"celsius": 800, "log10_per_second": {"r²SCAN+rVV10": 1.5, "HSE06-D3(BJ)": 2.1, "rev-vdW-DF2": 1.7, "RPBE": -1.2}, "spread_in_decades": 0.6}, {"celsius": 1000, "log10_per_second": {"r²SCAN+rVV10": 1.6, "HSE06-D3(BJ)": 2.2, "rev-vdW-DF2": 1.8, "RPBE": -0.7}, "spread_in_decades": 0.6}]}, {"of": "From the adsorbed complex over the saddle. The molecule can desorb instead, so this doesn't rank gases by how readily they react.", "rates": [{"celsius": 400, "log10_per_second": {"r²SCAN+rVV10": 7.8, "HSE06-D3(BJ)": 7.5, "rev-vdW-DF2": 8.3, "RPBE": null}, "spread_in_decades": 0.8}, {"celsius": 600, "log10_per_second": {"r²SCAN+rVV10": 8.7, "HSE06-D3(BJ)": 8.5, "rev-vdW-DF2": 9.1, "RPBE": null}, "spread_in_decades": 0.6}, {"celsius": 800, "log10_per_second": {"r²SCAN+rVV10": 9.3, "HSE06-D3(BJ)": 9.1, "rev-vdW-DF2": 9.6, "RPBE": null}, "spread_in_decades": 0.5}, {"celsius": 1000, "log10_per_second": {"r²SCAN+rVV10": 9.7, "HSE06-D3(BJ)": 9.5, "rev-vdW-DF2": 10.0, "RPBE": null}, "spread_in_decades": 0.5}]}, {"of": "Backwards from the path's end over the saddle.", "rates": [{"celsius": 400, "log10_per_second": {"r²SCAN+rVV10": 1.1, "HSE06-D3(BJ)": 0.7, "rev-vdW-DF2": 1.9, "RPBE": 2.5}, "spread_in_decades": 1.2}, {"celsius": 600, "log10_per_second": {"r²SCAN+rVV10": 3.9, "HSE06-D3(BJ)": 3.5, "rev-vdW-DF2": 4.5, "RPBE": 4.9}, "spread_in_decades": 1.0}, {"celsius": 800, "log10_per_second": {"r²SCAN+rVV10": 5.6, "HSE06-D3(BJ)": 5.3, "rev-vdW-DF2": 6.1, "RPBE": 6.4}, "spread_in_decades": 0.8}, {"celsius": 1000, "log10_per_second": {"r²SCAN+rVV10": 6.7, "HSE06-D3(BJ)": 6.5, "rev-vdW-DF2": 7.2, "RPBE": 7.4}, "spread_in_decades": 0.7}]}]}, "notes": ["HSE06-D3(BJ)'s values are less sure, since the program warned of the surface before the step, the saddle, the path's end and the adsorbed complex (dispersion reference change, gap may close)."], "states": {"about": "All of these are r²SCAN+rVV10's, unless a key names another method. An atom's number is its place in the cell, and a bonded neighbour is any atom within about 1.3 times the sum of the covalent radii, which at a saddle can be a mere contact. Energies count from the surface before the step, with any arriving gas far away. An imaginary wavenumber is from DFT's curvature along a direction that the optimiser's model gave, so its size is a lower limit. Stiff vibrations are the harmonic ones above 1300 cm⁻¹, of the atoms around the reacting bonds alone. Bader's charges are left out where their basins were doubtful, and on a slab with covalent bonds between like atoms, where their signs can mislead. Löwdin's are on another scale, and are too positive by the electrons that their orbitals miss, as their mean shows. Atoms' moments are Hirshfeld's. A slab's gap and edges are those of the whole thin slab at its k-points, surface states and underside included, so they aren't the material's own. Those points omit Γ, so they can overstate even the slab's gap, and serve only to compare states. Where a molecule has no bound empty level, its LUMO is a state of its box. The dipole is the whole cell's, and is positive where its positive end is on top.", "in_order": [{"state": "the surface before the step", "is": "a minimum", "bonded_neighbours_Å": {"Si11": "P12 2.30, Si23 2.36, Si27 2.36", "P12": "Si11 2.30, Si28 2.32, Si24 2.32"}, "loewdin_charges_e": {"Si11": 0.16, "P12": -0.16, "mean of all atoms": 0.04}, "moments_muB": {"cell": 1.0, "Si11": 0.55}, "gap_eV": {"r²SCAN+rVV10": 0.59, "HSE06-D3(BJ)": 0.95}, "band_edges_from_the_vacuum_eV": {"r²SCAN+rVV10": {"highest_filled": -5.33, "lowest_empty": -4.73}, "HSE06-D3(BJ)": {"highest_filled": -5.48, "lowest_empty": -4.53}}, "dipole_e_Å": -0.34}, {"state": "the arriving gas", "is": "a molecule of Si₂H₆", "lengths_Å": {"Si146–H147": 1.48}, "stiff_vibrations_per_cm": [2209, 2214, 2215, 2216, 2224, 2225], "bonded_neighbours_Å": {"Si146": "H149 1.48, H148 1.48, H147 1.48, Si145 2.34", "H147": "Si146 1.48"}, "loewdin_charges_e": {"Si146": 0.4, "H147": -0.07, "mean of all atoms": 0.05}, "homo_lumo_gap_eV": {"r²SCAN+rVV10": 7.19, "HSE06-D3(BJ)": 7.45}}, {"state": "the adsorbed complex", "is": "a minimum off the path, the lowest that was found with the gas whole, which may lie at another site", "energy_eV": -0.56, "lengths_Å": {"Si146–H147": 1.48, "H152–Si10": 1.79, "Si145–Si10": 3.09}, "stiff_vibrations_per_cm": [1812, 2210, 2220, 2226, 2234, 2266], "bonded_neighbours_Å": {"Si10": "H152 1.79, Si26 2.35, Si22 2.35, Si9 2.40", "Si145": "H151 1.48, H150 1.48, H152 1.56, Si146 2.34", "Si146": "H149 1.48, H148 1.48, H147 1.48, Si145 2.34", "H147": "Si146 1.48", "H152": "Si145 1.56, Si10 1.79"}, "loewdin_charges_e": {"Si10": 0.24, "Si145": 0.49, "Si146": 0.4, "H147": -0.05, "H152": -0.08, "mean of all atoms": 0.04}, "moments_muB": {"cell": 1.0, "Si11": 0.53}, "gap_eV": {"r²SCAN+rVV10": 0.67, "HSE06-D3(BJ)": 1.02}, "dipole_e_Å": 0.08, "other_bonds_since_the_reactants": "Si10–H152 formed"}, {"state": "the path's start", "is": "a minimum", "energy_eV": -0.24, "lengths_Å": {"Si146–P12": 3.55, "H147–Si11": 1.76, "Si146–H147": 1.58}}, {"state": "the saddle", "is": "a saddle", "energy_eV": -0.01, "lengths_Å": {"Si146–P12": 2.84, "H147–Si11": 1.6, "Si146–H147": 1.74}, "angles_deg": {"H147–Si146–P12": 74, "Si146–H147–Si11": 121}, "imaginary_wavenumber_per_cm": 148, "stiff_vibrations_per_cm": [1723, 2134, 2190, 2215, 2222, 2237], "bonded_neighbours_Å": {"Si11": "H147 1.60, P12 2.28, Si23 2.35, Si27 2.35, Si146 2.90", "P12": "Si11 2.28, Si28 2.33, Si24 2.33, Si146 2.84", "Si146": "H149 1.48, H148 1.50, H147 1.74, Si145 2.34, Si11 2.90, P12 2.84", "H147": "Si11 1.60, Si146 1.74"}, "loewdin_charges_e": {"Si11": 0.34, "P12": -0.17, "Si146": 0.49, "H147": -0.06, "mean of all atoms": 0.04}, "moments_muB": {"cell": 1.0, "Si4": 0.16, "Si7": 0.12, "Si15": 0.11}, "gap_eV": {"r²SCAN+rVV10": 0.11, "HSE06-D3(BJ)": 0.18}, "dipole_e_Å": 0.05}, {"state": "the path's end", "is": "a minimum", "energy_eV": -1.62, "lengths_Å": {"Si146–P12": 2.28, "H147–Si11": 1.49, "Si146–H147": 3.08}, "stiff_vibrations_per_cm": [2174, 2200, 2209, 2213, 2227, 2244], "bonded_neighbours_Å": {"Si11": "H147 1.49, P12 2.34, Si27 2.35, Si23 2.35", "P12": "Si146 2.28, Si11 2.34, Si24 2.35, Si28 2.35", "Si146": "H148 1.49, H149 1.49, P12 2.28, Si145 2.33", "H147": "Si11 1.49"}, "loewdin_charges_e": {"Si11": 0.27, "P12": -0.01, "Si146": 0.36, "H147": -0.04, "mean of all atoms": 0.04}, "moments_muB": {"cell": 1.0, "Si4": 0.17, "Si7": 0.14, "Si15": 0.12}, "gap_eV": {"r²SCAN+rVV10": 0.11, "HSE06-D3(BJ)": 0.19}, "dipole_e_Å": 0.0}]}, "structures": {"about": "Positions in Å of the reacting groups and the atoms that hold them, with the vacuum along +z. The slab is periodic in its plane, so two bonded atoms may be printed a cell apart. The minima and saddles are r²SCAN+rVV10's.", "the path's start": "Si11 8.69 7.69 14.63; P12 10.93 7.69 15.00; Si23 7.79 5.72 13.72; Si24 11.38 5.76 13.76; Si27 7.79 9.65 13.72; Si28 11.38 9.62 13.77; Si145 10.31 6.91 18.55; Si146 8.60 8.22 17.63; H147 8.13 7.54 16.29; H148 7.31 8.23 18.36; H149 8.97 9.59 17.23; H150 10.37 5.61 17.84; H151 11.59 7.64 18.47; H152 9.94 6.68 19.98", "the saddle": "Si11 8.64 7.67 14.70; P12 10.91 7.70 14.91; Si23 7.79 5.72 13.70; Si24 11.39 5.74 13.74; Si27 7.79 9.64 13.73; Si28 11.39 9.66 13.74; Si145 11.65 7.07 18.18; Si146 9.63 7.96 17.42; H147 8.39 7.54 16.27; H148 8.49 7.63 18.34; H149 9.63 9.43 17.21; H150 11.91 5.77 17.53; H151 12.67 8.07 17.79; H152 11.61 6.90 19.66", "the path's end": "Si11 8.47 7.69 14.87; P12 10.81 7.68 14.83; Si23 7.79 5.76 13.71; Si24 11.37 5.68 13.74; Si27 7.79 9.62 13.71; Si28 11.38 9.69 13.75; Si145 13.32 7.34 17.84; Si146 11.12 7.62 17.08; H147 8.14 7.70 16.32; H148 10.27 6.48 17.51; H149 10.53 8.89 17.57; H150 13.93 6.16 17.19; H151 14.10 8.57 17.57; H152 13.22 7.12 19.30"}, "notes_on_the_results": {"doubts": ["The program warned of the lowest product in HSE06-D3(BJ) (dispersion reference change, gap may close)."]}, "run_times": ["relaxations with the learned potential PET-MAD and D3(BJ) (144 atoms): 82 s on 8 vCPUs (AMD EPYC).", "r²SCAN+rVV10 relaxation in our DFT code, with the learned potential PET-MAD choosing the steps, 12 runs (144 to 152 atoms): 212 to 998 s each on 16 vCPUs (AMD EPYC).", "r²SCAN+rVV10 single point in our DFT code, with a search for lower electronic states, 15 runs (144 to 152 atoms): 94 to 813 s each on 16 vCPUs (AMD EPYC, AMD EPYC 9755).", "search for the step's paths with the learned potential PET-MAD and D3(BJ), 3 runs (152 to 166 atoms): 3,578 to 4,750 s each on 16 vCPUs (AMD EPYC).", "r²SCAN+rVV10 relaxation of a molecule in our DFT code, with the learned potential PET-MAD choosing the steps (8 atoms): 16 s on 8 vCPUs (AMD EPYC).", "r²SCAN+rVV10 single point of a molecule in our DFT code, with a search for lower electronic states (8 atoms): 25 s on 8 vCPUs (AMD EPYC).", "r²SCAN+rVV10 search for saddles and their ends in our DFT code, with the learned potential PET-MAD choosing the steps (152 atoms): 3,559 s on 16 vCPUs (AMD EPYC).", "search for the lowest product with the learned potential PET-MAD and D3(BJ) (152 atoms): 315 s on 16 vCPUs (Intel Xeon).", "rev-vdW-DF2 single point in our DFT code, with a search for lower electronic states, 2 runs (144 to 152 atoms): 101 to 356 s each on 16 vCPUs (AMD EPYC, Intel Xeon 6975P-C).", "RPBE single point in our DFT code, with a search for lower electronic states, 2 runs (144 to 152 atoms): 119 to 274 s each on 16 vCPUs (AMD EPYC, Intel Xeon 6975P-C).", "HSE06-D3(BJ) single point in our DFT code, with a search for lower electronic states (152 atoms): 26 s on one H100.", "rev-vdW-DF2 single point of a molecule in our DFT code, with a search for lower electronic states (8 atoms): 11 s on 8 vCPUs (AMD EPYC).", "RPBE single point of a molecule in our DFT code, with a search for lower electronic states (8 atoms): 6 s on 8 vCPUs (AMD EPYC).", "HSE06-D3(BJ) single point of a molecule in our DFT code, with a search for lower electronic states (8 atoms): 13 s on 8 vCPUs (AMD EPYC).", "HSE06-D3(BJ) single point in our DFT code, with a search for lower electronic states (144 atoms): 21 s on one H200.", "rev-vdW-DF2 single points on 3 structures in our DFT code, with a search for lower electronic states (152 atoms): 447 s on 16 vCPUs (AMD EPYC).", "RPBE single points on 3 structures in our DFT code, with a search for lower electronic states (152 atoms): 445 s on 16 vCPUs (AMD EPYC).", "HSE06-D3(BJ) single points on 3 structures in our DFT code, with a search for lower electronic states (152 atoms): 70 s on one H200.", "r²SCAN+rVV10 force constants by finite differences in our DFT code, 4 runs (144 to 152 atoms): 807 to 2,311 s each on 16 vCPUs (AMD EPYC).", "r²SCAN+rVV10 force constants by finite differences in our DFT code (8 atoms): 80 s on 8 vCPUs (AMD EPYC)."]}